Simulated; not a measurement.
{"formula": "CaGeF6", "space_group": "R-3", "property": "spin–orbit splittings at the band edges", "method": {"name": "r²SCAN with spin–orbit coupling", "program": "dft", "known_error": "In our tests on 11 semiconductors with no atom heavier than tellurium, r²SCAN's split-off energies were typically 5% under the measured ones (in Carrier and Wei, arXiv:cond-mat/0403409), while its gaps are usually too narrow, and its spin splittings have had only one test against measurement (Sakano et al., arXiv:1205.3005)."}, "notes": ["The bands, and so the gap, were made self-consistent with spin–orbit coupling, with no atom moved.", "The crystal has an inversion, which with time reversal keeps every level twofold, so no band's spins are split.", "Coordinates of k are in the reciprocal axes of the conventional cell.", "The remaining notes are on the crystal's structure and ground state.", "The gap of a halide in r²SCAN is typically 25 to 35% too narrow, by our tests."], "structure": {"cell": {"a": 5.293, "c": 14.172}, "sites": [["Ca", "3a", 0, 0, 0], ["Ge", "3b", 0, 0, 0.5], ["F", "18f", 0.0433, 0.4044, 0.2402]], "relaxed_in": "r²SCAN", "starting_structure": "a calculated one, made by putting other elements into a structure from the Materials Project or the Crystallography Open Database and relaxing it with the learned potential PET-OMat"}, "values": {"r²SCAN_gap_without_the_coupling_eV": 7.48, "r²SCAN_gap_with_the_coupling_eV": 7.48, "valence_top_at": "near k = (0.47, 0.03, 0.48)", "conduction_bottom_at": "Γ", "valence_spin_splitting_meV": 0, "valence_spin_splitting_coefficient_α_eV_Å": 0, "conduction_spin_splitting_meV": 0, "conduction_spin_splitting_coefficient_α_eV_Å": 0}, "ground_state": {"method": "r²SCAN", "program": "dft", "energy_above_hull_meV_per_atom": 0, "magnetic_order": "none"}, "notes_on_the_results": {"notes": ["Without the coupling, the valence edge at the zone-boundary point k = (0.5, 0, 0.5) has three levels within 67 meV. With it, the second pair of levels there lies 42 meV lower than the first, and the third 77 meV lower. The closest fit to one threefold level has a split-off energy of 32 meV. That doesn't count as a value, since unrelated levels can fit so small an energy by chance.", "Without the coupling, the conduction edge isn't a threefold level that lies clear of the other bands, so it gets no split-off energy."]}, "run_times": {"this_property": ["r²SCAN+SOC single point with band energies (8 atoms, 98 k-points, with a search for the band edges over many further k-points): 8 s on 16 vCPUs (AMD EPYC)."]}}